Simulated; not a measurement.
{"formula": "YAlTeO6", "space_group": "P-31c", "property": "elastic stiffness", "method": {"name": "r²SCAN, from the stresses under strains of about 1% with the atoms relaxed, at 0 K", "program": "dft", "known_error": "In our tests of r²SCAN on semiconductors and insulators without moments, the bulk modulus was typically 6% from the measured one (167 crystals), and the shear modulus 4%, mostly too high (57)."}, "notes": ["The constants are the independent ones, in Voigt's notation, with x along a and y in the plane of a and b.", "The first three moduli are a polycrystal's, as Hill's means of Reuss's and Voigt's bounds, and they give the sound speeds and the Debye temperature. The hydrostatic bulk modulus is a single crystal's, in the limit of zero pressure. The minimum conductivity is Cahill's estimate of what vibrations alone would carry in the same solid fully disordered, at high temperature, and isn't the crystal's.", "An elastically stable crystal can still have unstable vibrations.", "The values leave out spin–orbit coupling.", "The remaining notes are on the crystal's structure and ground state.", "The gap in r²SCAN is typically 20 to 30% too narrow, by our tests."], "structure": {"cell": {"a": 5.017, "c": 9.79}, "sites": [["Y", "2b", 0, 0, 0], ["Al", "2c", "1/3", "2/3", 0.25], ["Te", "2d", "2/3", "1/3", 0.25], ["O", "12i", 0.002, 0.3666, 0.1421]], "relaxed_in": "r²SCAN", "starting_structure": "a calculated one from the Alexandria database"}, "values": {"bulk_modulus_GPa": 166, "shear_modulus_GPa": 86.1, "young_modulus_GPa": 220, "poisson_ratio": 0.28, "elastically_stable": true, "elastic_constants_GPa": {"C11": 322, "C12": 128, "C13": 102, "C33": 218, "C44": 88.6, "C15": 29.8}, "density_g_per_cm3": 5.28, "hydrostatic_bulk_modulus_GPa": 162, "bulk_modulus_bounds_GPa": [162, 169], "shear_modulus_bounds_GPa": [81.7, 90.4], "universal_anisotropy_index": 0.58, "bulk_over_shear_modulus": 1.92, "young_moduli_along_x_y_z_GPa": [234, 234, 172], "linear_compressibilities_along_x_y_z_per_TPa": [1.5, 1.5, 3.18], "longitudinal_sound_speed_km_per_s": 7.28, "transverse_sound_speed_km_per_s": 4.04, "mean_sound_speed_km_per_s": 4.5, "debye_temperature_K": 587, "minimum_lattice_thermal_conductivity_W_per_m_K": 1.6}, "ground_state": {"method": "r²SCAN", "program": "dft", "energy_above_hull_meV_per_atom": 0, "magnetic_order": "none"}, "run_times": {"this_property": ["r²SCAN relaxation in a fixed cell for the elastic constants, 5 runs (18 atoms, 108 k-points): from 15 s (1 step) to 78 s (5 steps) on 4 vCPUs, summing to 3.2 min."]}}